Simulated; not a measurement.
{"formula": "LaB6", "space_group": "Pm-3m", "property": "the thermal expansion, the Grüneisen parameter, and the volume and bulk modulus when warm", "method": {"name": "quasi-harmonic phonons, starting from the crystal as relaxed in r²SCAN", "program": "The DFT code; the learned potential PET-MAD; the learned potential PET-OMat", "settings": {"functional": "r2SCAN", "axes": false}, "run_in": "r²SCAN", "by_quantity": ["bulk modulus: r²SCAN, Reuss's bound at 300 K", "Grüneisen parameter, linear thermal expansion: r²SCAN, quasi-harmonic to first order, at 300 K", "heat capacity: r²SCAN, quasi-harmonic to first order, at constant pressure, with the electrons' part, if any, at 300 K", "mean linear thermal expansion: r²SCAN, quasi-harmonic to first order"], "in_general": "Phonons at a few wavevectors are calculated with the crystal pulled and pushed, after relaxing it in the chosen functional. Grüneisen's relation gives the expansion, at the volume of 0 K. Further anharmonicity and magnetic disorder are left out. For 50 simple crystals at 300 K, PBEsol and r²SCAN were typically 5–10% off measurement, and one time in ten a quarter off (Adachi, 2009; Corruccini and Gniewek, 1961; others). The DFT code gives the forces and stresses. Our own scripts take the compliance and the phonons by finite differences, and sum over the modes. Learned potentials, on structures that they relaxed, usually guide the choice of wavevectors and swelling.", "caveats": ["Learned potentials only chose its wavevectors and screened its stability.", "This first-order formula was chosen here over the full quasi-harmonic one because it matched measured expansions better, and this crystal may have been among those compared."]}, "notes": ["In DFT the crystal is stable at the wavevectors that were calculated, near the volume that zero-point motion gives it, and hasn't been tested elsewhere. The electrons are smeared by 0.25 eV, which can hide an instability that comes from states near the Fermi level. The crystal is stable throughout the zone in the learned potentials PET-MAD and PET-OMat, on structures that the potentials relaxed and DFT didn't. Left out are defects, melting and other changes of phase, and any anharmonicity beyond the modes' shift with strain."], "structure": {"cell": {"a": 4.153}, "sites": [["La", "1a", 0, 0, 0], ["B", "6f", 0.2, 0.5, 0.5]], "relaxed_in": "r²SCAN", "starting_structure": "a measured one from the Crystallography Open Database"}, "values": {"mean_linear_thermal_expansion_at_300_K_by_r²SCAN_in_10⁻⁶/K": 5.2, "mean_linear_thermal_expansion_from_300_to_1000_K_by_r²SCAN_in_10⁻⁶/K": 7.3, "mean_Grüneisen_parameter_at_300_K_by_r²SCAN": 1.24, "thermal_pressure_coefficient_at_300_K_by_r²SCAN_in_MPa/K": 2.73, "Reuss_bulk_modulus_at_300_K_by_r²SCAN_in_GPa": "172.7 (and 179.6 at 0 K without vibrations)", "heat_capacity_at_constant_pressure_at_300_K_by_r²SCAN_in_J/(K·mol_of_atoms)": 13.8, "volume_at_300_K_with_vibrations_by_r²SCAN_in_Å³_per_atom": "10.36 (and 10.23 without them)", "mean_linear_thermal_expansion_at_300_K_in_the_full_quasi-harmonic_approximation_by_r²SCAN_in_10⁻⁶/K": 5.3, "share_of_the_positive_part_of_the_expansion_at_300_K_that_modes_with_a_negative_Grüneisen_parameter_cancel_by_r²SCAN_in_%": 0}, "notes_on_the_results": {"notes": ["Thermal expansion, quasi-harmonic to first order, in the DFT code with r²SCAN. The phonons are frozen waves at one special wavevector, in a supercell of 28 atoms, with the crystal pulled and pushed by up to 0.8%. The wavevectors were chosen by the learned potentials PET-MAD and PET-OMat, which give 8.8 and 5.5 × 10⁻⁶/K for the mean coefficient, on structures that the potentials relaxed and DFT didn't. In our tests such a set typically missed a denser one's mean coefficient by 1%, and one time in ten by 4%.", "At 300 K the mean linear coefficient is 5.2 × 10⁻⁶/K. The mean coefficient is 2.4 at 100 K, 3.9 at 200 K, 6.2 at 400 K, 6.9 at 500 K, 7.7 at 700 K, 8.3 at 1000 K and 8.5 at 1300 K, and averages 7.3 from 300 to 1000 K. The modes and the stiffness are kept as at 0 K, so a real crystal's coefficient usually rises further when hot.", "At 300 K the coefficient is the mean Grüneisen parameter, 1.24, times the heat capacity, 2.20 J/(K cm³), over three times the bulk modulus, 174.1 GPa by Reuss's bound, all at the volume that zero-point motion gives at 0 K. The first two multiply to the thermal pressure coefficient, by which the pressure rises at fixed volume: 2.73 MPa/K. The full quasi-harmonic approximation, which lets the crystal soften as it swells and here, as a simplification, takes each frequency as a straight line in the strain, gives 5.3 × 10⁻⁶/K, which is no surer.", "The lowest third of the modes, at 254 cm⁻¹ on average and with 57% of their kinetic energy on B, have a Grüneisen parameter of 1.59, and add 3.5 × 10⁻⁶/K to the mean coefficient. For the middle third (589 cm⁻¹, 100% on B) those are 0.74 and 1.0, and for the highest (955 cm⁻¹, 100% on B) 1.09 and 0.7. In our test, a finer set of wavevectors typically moved such a parameter by under 0.1, but by up to 0.4, and a frequency by up to 6%. No mode at these wavevectors has a negative Grüneisen parameter.", "Zero-point motion changes the static crystal's volume by +1.04%, and warming to 300 K by a further +0.27%, which makes 10.36 Å³ per atom. That takes the bulk modulus from the static crystal's 179.6 GPa to 172.7. The heat capacity at 300 K is 13.7 J/(K·mol of atoms) at constant volume, and 13.8 at constant pressure. Of each, 0.1 is the electrons'.", "The calculated modes' frequencies follow, in cm⁻¹ at the volume of 0 K, with each one's Grüneisen parameter under an even pressure in brackets. At q = (1/4, 1/4, 1/4): 102 (2.65), 2 × 104 (2.19), 2 × 325 (0.94), 406 (0.99), 409 (0.65), 2 × 498 (0.55), 2 × 566 (0.72), 602 (0.58), 2 × 695 (1.13), 697 (1.17), 2 × 840 (0.86), 911 (1.02), 2 × 1108 (1.37), 1184 (1.44). Here q is in the reciprocal axes of the conventional cell."], "on_the_method": {"caveats": ["The wavevectors were chosen by the learned potentials PET-MAD and PET-OMat, which give 8.8 and 5.5 × 10⁻⁶/K for the mean coefficient, on structures that the potentials relaxed and DFT didn't. In our tests such a set typically missed a denser one's mean coefficient by 1%, and one time in ten by 4%.", "For the middle third (589 cm⁻¹, 100% on B) those are 0.74 and 1.0, and for the highest (955 cm⁻¹, 100% on B) 1.09 and 0.7. In our test, a finer set of wavevectors typically moved such a parameter by under 0.1, but by up to 0.4, and a frequency by up to 6%."]}}, "run_times": {"this_calculation": ["The learned potential PET-MAD, relaxation, and quasi-harmonic phonons in supercells (7-atom unit cell): 73 s on 4 vCPUs (AMD EPYC).", "The learned potential PET-OMat, relaxation, and quasi-harmonic phonons in supercells (7-atom unit cell): 64 s on 4 vCPUs (AMD EPYC).", "r²SCAN single point, 8 runs (7 atoms, 1,372 k-points): 3 to 4 s each on 4 vCPUs (AMD EPYC), summing to 28 s.", "r²SCAN single point, 6 runs (28 atoms, 108 k-points): 10 to 41 s each on 16 vCPUs (AMD EPYC), summing to 1.8 min.", "Together these used 39 vCPU-minutes."]}}